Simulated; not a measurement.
{"material": "amorphous Ti₀.₆Be₀.₄O₁.₆ on monolayer WS₂", "family": "amorphous insulators on monolayer channels", "design": {"channel": "WS2", "host": "Ti", "guest": "Be", "share": 0.4, "nitrogen": 0}, "what": "one periodic stack of amorphous Ti₀.₆Be₀.₄O₁.₆ and monolayer WS₂, with two interfaces", "formula": "Be20Ti30W12H8O84S24", "method": "A stack is periodic, with one perfect trigonal prismatic sheet of 12 formula units between the two faces of a film of the insulator. The film was melted and quenched alone by the learned potential PET-MAD, with every mass set to 25 u, and four hydrogens on each face, which extra anions balance (two H₂O in an oxide). Restraints kept it within 21 Å, the anions apart, and each hydrogen on an anion near its face. That potential, with D3's dispersion, laid the sheet on the film and set the stack's height. Then r²SCAN+rVV10 relaxed its atoms for up to about eight steps at Γ, and r²SCAN at one other k-point lined up the sheet and the film's middle by the potentials at their atoms. The insulator's edges are medians over 6 cells of the glass alone, which PET-MAD quenched and r²SCAN relaxed. They are from PBE0 with 1/ε∞ of exact exchange, in one snapshot of PET-MAD's zero-point and 300 K vibrations. The sheet is cut from the 2H crystal, as r²SCAN+rVV10 relaxes that. Its edges are the free sheet's in HSE06, each moved as spin–orbit coupling moves r²SCAN's. The code is our DFT code, but for the crystal, the spin–orbit shifts and the glass's ε∞, which are VASP's.", "check_against_measurements": {"summary": "This method failed its check, against 20 barriers for holes by photoemission on MoS₂ and WS₂ of one or more layers. A change of insulator was 1.31 eV off (root mean square), where 0.5 was allowed and predicting no change gives 1.28. The values were 1.0 eV off, and the worst, one each of TiO₂ and ZnO, 2.5 eV. Three changes of channel on silica were 0.95 eV off, against 0.57. Six conduction edges by internal photoemission were from 0.4 eV too low to 1.4 eV too high. These figures are from before hydrogen was tethered to the anions in the melt. The channel's gap, which the barrier for electrons subtracts, is unchecked, as are the density, the permittivity and the bonds.", "properties": {}}, "caveats": ["The barriers rest on the dipoles of the film's faces, which the potential and the assumed amount of hydrogen set, and the standard errors leave that out. The potential feels no long-range field, and nothing keeps a film unpolarised. So a stack's barriers are for the film's middle, between faces whose own can differ by 2 eV. An insulator that is grown on a sheet may meet it quite differently, and its screening of the sheet's gap isn't included.", "A stack has a gap if r²SCAN gives it over 0.3 eV at its one k-point. The others are averaged in, and the mean is unsound if they are the majority.", "By our own rule, a cell is partly crystallised if its cations' strongest Bragg peak is over half a perfect crystal's. Glassy ones have 0.15 to 0.4 of it, and some lie between.", "The hybrid's gaps of these glasses can miss those of real films by about 2 eV either way. Silica's is 9.9 eV against a measured 8.9 (Afanas'ev and Stesmans, 2000).", "The quick quench leaves defects in some films, such as molecules of water, or silicon with under four anions."], "this_stack": {"electron_barrier_ev": 0.402, "hole_barrier_ev": 2.56, "r2scan_gap_at_one_k_point_ev": 1.495}, "mean_of_all_stacks": {"electron_barrier_ev": 0.59, "hole_barrier_ev": 2.372, "percent_with_a_gap": 100.0}, "partly_crystallised": false, "strongest_bragg_peak_of_the_cations": 0.155, "closest_pair_across_without_hydrogen": {"atoms": "S–O", "angstrom": 2.95}, "hydrogens_on_no_anion": 0, "oxygens_with_two_or_more_hydrogens": 0, "quench_ps": 15.3, "structure_from_learned_potential": {"lattice_angstrom": [[10.97, 0.0, 0.0], [-5.485, 9.5, 0.0], [0.0, 0.0, 23.59]], "sites_fractional": [["W", 0.164, 0.6468, 0.0742], ["S", 0.8303, 0.3144, 0.0092], ["S", 0.8312, 0.3133, 0.1406], ["W", 0.3306, 0.9798, 0.0735], ["S", 0.9963, 0.6456, 0.0088], ["S", 0.9982, 0.6476, 0.141], ["W", 0.1656, 0.1475, 0.0741], ["S", 0.8313, 0.8138, 0.0087], ["S", 0.8319, 0.8148, 0.1409], ["W", 0.3317, 0.481, 0.074], ["S", 0.9993, 0.1482, 0.0089], ["S", 0.9988, 0.1479, 0.1404], ["W", 0.4978, 0.8136, 0.0745], ["S", 0.1639, 0.4802, 0.008], ["S", 0.165, 0.4811, 0.1403], ["W", 0.4978, 0.3138, 0.074], ["S", 0.1632, 0.9792, 0.0084], ["S", 0.1653, 0.9812, 0.1402], ["W", 0.6654, 0.6473, 0.0752], ["S", 0.3318, 0.3147, 0.0075], ["S", 0.3317, 0.3145, 0.1401], ["W", 0.8313, 0.9808, 0.0747], ["S", 0.5009, 0.6481, 0.0093], ["S", 0.4976, 0.6473, 0.1408], ["W", 0.6633, 0.1466, 0.0745], ["S", 0.331, 0.8125, 0.0078], ["S", 0.331, 0.8143, 0.1401], ["W", 0.8306, 0.4805, 0.0753], ["S", 0.4979, 0.1473, 0.0075], ["S", 0.4955, 0.146, 0.1395], ["W", 0.9977, 0.8133, 0.0747], ["S", 0.666, 0.4814, 0.0086], ["S", 0.6632, 0.4796, 0.1411], ["W", 0.9982, 0.3143, 0.0745], ["S", 0.6643, 0.9805, 0.0086], ["S", 0.6642, 0.9808, 0.1407], ["O", 0.2587, 0.0442, 0.6194], ["Ti", 0.8571, 0.9412, 0.8312], ["O", 0.6645, 0.5702, 0.7813], ["O", 0.6132, 0.4283, 0.5456], ["Ti", 0.7746, 0.6124, 0.7062], ["Ti", 0.4239, 0.3607, 0.5358], ["O", 0.1033, 0.8006, 0.6976], ["O", 0.5641, 0.9295, 0.4592], ["O", 0.1218, 0.7776, 0.4468], ["O", 0.0894, 0.3782, 0.7612], ["O", 0.0929, 0.4449, 0.5343], ["O", 0.596, 0.624, 0.5999], ["Ti", 0.6767, 0.778, 0.5526], ["O", 0.0856, 0.3125, 0.6641], ["O", 0.562, 0.8262, 0.6907], ["O", 0.8376, 0.0291, 0.8988], ["O", 0.353, 0.5703, 0.6581], ["O", 0.8472, 0.5834, 0.4413], ["Ti", 0.58, 0.131, 0.6805], ["Ti", 0.3734, 0.7684, 0.677], ["O", 0.4191, 0.9933, 0.5454], ["O", 0.1004, 0.5483, 0.4031], ["O", 0.2265, 0.6607, 0.7301], ["Be", 0.3811, 0.1679, 0.3804], ["Ti", 0.2227, 0.9781, 0.6993], ["Ti", 0.0741, 0.1318, 0.4021], ["Be", 0.3973, 0.0963, 0.5869], ["Ti", 0.9831, 0.7516, 0.5007], ["O", 0.1988, 0.0735, 0.8891], ["Be", 0.6997, 0.2197, 0.8042], ["O", 0.3966, 0.3248, 0.8211], ["Ti", 0.5209, 0.3567, 0.7623], ["O", 0.3471, 0.1677, 0.5265], ["Ti", 0.4915, 0.973, 0.3971], ["Ti", 0.3879, 0.4936, 0.8565], ["O", 0.5906, 0.4581, 0.6922], ["O", 0.8229, 0.385, 0.5725], ["O", 0.8674, 0.296, 0.4479], ["Be", 0.8023, 0.1535, 0.8892], ["O", 0.3117, 0.0327, 0.3338], ["O", 0.8405, 0.1393, 0.5472], ["O", 0.0515, 0.9305, 0.5284], ["Be", 0.3431, 0.3718, 0.4231], ["Ti", 0.9513, 0.05, 0.5368], ["Ti", 0.7034, 0.8622, 0.42], ["O", 0.8045, 0.9122, 0.4903], ["O", 0.1969, 0.3497, 0.8624], ["Ti", 0.9246, 0.2743, 0.7122], ["O", 0.0461, 0.2795, 0.3677], ["O", 0.3969, 0.9514, 0.6869], ["O", 0.8535, 0.7871, 0.8585], ["Be", 0.6546, 0.3086, 0.5597], ["Be", 0.707, 0.5687, 0.583], ["Be", 0.4966, 0.3198, 0.6543], ["O", 0.5744, 0.6973, 0.4769], ["O", 0.6307, 0.2678, 0.2479], ["O", 0.3174, 0.8184, 0.3855], ["Be", 0.0615, 0.6422, 0.7077], ["O", 0.7188, 0.7093, 0.3958], ["O", 0.93, 0.2973, 0.8958], ["O", 0.6142, 0.0975, 0.7559], ["Ti", 0.1273, 0.5957, 0.5858], ["O", 0.2882, 0.74, 0.6085], ["O", 0.5145, 0.2899, 0.3517], ["O", 0.4895, 0.4267, 0.453], ["O", 0.6615, 0.1102, 0.8594], ["O", 0.0982, 0.7822, 0.8929], ["O", 0.104, 0.0621, 0.6926], ["Ti", 0.9012, 0.3164, 0.524], ["O", 0.6268, 0.1967, 0.5114], ["O", 0.2439, 0.0407, 0.7776], ["Be", 0.2727, 0.6739, 0.7975], ["O", 0.8724, 0.5426, 0.8516], ["O", 0.7688, 0.518, 0.3299], ["O", 0.4608, 0.2086, 0.709], ["Ti", 0.2108, 0.1518, 0.8206], ["O", 0.3037, 0.3312, 0.7214], ["Be", 0.4519, 0.1132, 0.4946], ["Be", 0.1338, 0.426, 0.4001], ["O", 0.5679, 0.5387, 0.8884], ["Ti", 0.5978, 0.0261, 0.5495], ["O", 0.0582, 0.9595, 0.3878], ["O", 0.8441, 0.0869, 0.7093], ["O", 0.2717, 0.2234, 0.3961], ["O", 0.1334, 0.5828, 0.8409], ["Ti", 0.1606, 0.8703, 0.376], ["O", 0.4177, 0.0801, 0.4296], ["Ti", 0.732, 0.5967, 0.8518], ["O", 0.1142, 0.1519, 0.5795], ["Be", 0.2214, 0.6962, 0.4348], ["O", 0.388, 0.3497, 0.6179], ["O", 0.9018, 0.5661, 0.7405], ["O", 0.0406, 0.7195, 0.3366], ["O", 0.6593, 0.3398, 0.7977], ["O", 0.5413, 0.829, 0.5542], ["O", 0.5705, 0.8481, 0.3597], ["O", 0.3625, 0.57, 0.7897], ["O", 0.8109, 0.9158, 0.6013], ["O", 0.6865, 0.8904, 0.8019], ["O", 0.0359, 0.6737, 0.5514], ["O", 0.3054, 0.6738, 0.4845], ["Be", 0.466, 0.7652, 0.4933], ["O", 0.6333, 0.0498, 0.6243], ["Ti", 0.1844, 0.2184, 0.6545], ["Ti", 0.2626, 0.4684, 0.7231], ["O", 0.7829, 0.6785, 0.5256], ["O", 0.3755, 0.619, 0.9035], ["Ti", 0.564, 0.9555, 0.809], ["O", 0.0248, 0.5355, 0.6512], ["O", 0.2541, 0.4384, 0.4368], ["O", 0.3883, 0.8272, 0.8149], ["O", 0.3543, 0.4831, 0.543], ["O", 0.0157, 0.0845, 0.8059], ["Ti", 0.8479, 0.2134, 0.3819], ["O", 0.8691, 0.3745, 0.3421], ["Be", 0.2615, 0.5118, 0.4969], ["Ti", 0.7496, 0.9097, 0.6779], ["O", 0.8658, 0.3162, 0.79], ["O", 0.8032, 0.5667, 0.633], ["Ti", 0.9394, 0.5568, 0.3785], ["Be", 0.1831, 0.0548, 0.5634], ["Be", 0.8547, 0.4483, 0.6368], ["O", 0.5435, 0.2272, 0.6136], ["O", 0.6512, 0.1334, 0.359], ["Ti", 0.6677, 0.5882, 0.4563], ["Ti", 0.0532, 0.3857, 0.8404], ["O", 0.8053, 0.7937, 0.7076], ["O", 0.046, 0.1541, 0.4737], ["Be", 0.4225, 0.5229, 0.6105], ["Be", 0.8361, 0.4513, 0.7923], ["O", 0.8419, 0.0342, 0.3894], ["Ti", 0.6663, 0.3104, 0.3221], ["O", 0.7861, 0.3039, 0.6787], ["Be", 0.0359, 0.6425, 0.8631], ["H", 0.3058, 0.0563, 0.2951], ["H", 0.7282, 0.5775, 0.3357], ["H", 0.4923, 0.7561, 0.3513], ["H", 0.7075, 0.2803, 0.2238], ["H", 0.9244, 0.0692, 0.9206], ["H", 0.3006, 0.6409, 0.9011], ["H", 0.0257, 0.8067, 0.8965], ["H", 0.197, 0.9831, 0.8891]]}, "structure_after_r2scan": {"lattice_angstrom": [[10.97, 0.0, 0.0], [-5.485, 9.5, 0.0], [0.0, 0.0, 23.59]], "sites_fractional": [["W", 0.1309, 0.5832, 0.083], ["S", 0.7975, 0.2494, 0.0168], ["S", 0.7974, 0.25, 0.1491], ["W", 0.2976, 0.9162, 0.0824], ["S", 0.9642, 0.5835, 0.0163], ["S", 0.9643, 0.5833, 0.1496], ["W", 0.133, 0.0839, 0.0838], ["S", 0.7983, 0.751, 0.0164], ["S", 0.7977, 0.7499, 0.1497], ["W", 0.2979, 0.4167, 0.0836], ["S", 0.9667, 0.0845, 0.0184], ["S", 0.965, 0.0835, 0.15], ["W", 0.4641, 0.7495, 0.0831], ["S", 0.1313, 0.4165, 0.0167], ["S", 0.1316, 0.4176, 0.15], ["W", 0.465, 0.2503, 0.0827], ["S", 0.1308, 0.9175, 0.0168], ["S", 0.132, 0.9162, 0.1498], ["W", 0.6314, 0.5838, 0.0827], ["S", 0.2982, 0.2507, 0.0166], ["S", 0.2997, 0.2506, 0.1501], ["W", 0.7973, 0.9165, 0.0835], ["S", 0.4639, 0.5823, 0.0168], ["S", 0.4652, 0.5837, 0.1498], ["W", 0.63, 0.0823, 0.083], ["S", 0.2976, 0.749, 0.0161], ["S", 0.2975, 0.7501, 0.1493], ["W", 0.7976, 0.4172, 0.0829], ["S", 0.4646, 0.0834, 0.0158], ["S", 0.4625, 0.082, 0.1489], ["W", 0.9646, 0.7502, 0.0832], ["S", 0.6317, 0.4172, 0.016], ["S", 0.6311, 0.4183, 0.1488], ["W", 0.9653, 0.2511, 0.0836], ["S", 0.6304, 0.9159, 0.0167], ["S", 0.6304, 0.9162, 0.1498], ["O", 0.2681, 0.0806, 0.6184], ["Ti", 0.8671, 0.9409, 0.8437], ["O", 0.6654, 0.5834, 0.7788], ["O", 0.6249, 0.4568, 0.5373], ["Ti", 0.7808, 0.6239, 0.7022], ["Ti", 0.4316, 0.3887, 0.5315], ["O", 0.1162, 0.815, 0.6892], ["O", 0.5658, 0.951, 0.4587], ["O", 0.1317, 0.7994, 0.4455], ["O", 0.0984, 0.3593, 0.7667], ["O", 0.1068, 0.4717, 0.5317], ["O", 0.6095, 0.6474, 0.5971], ["Ti", 0.683, 0.802, 0.5499], ["O", 0.1107, 0.3452, 0.6658], ["O", 0.579, 0.8646, 0.7007], ["O", 0.823, 0.0329, 0.9031], ["O", 0.3819, 0.6029, 0.6603], ["O", 0.8522, 0.5997, 0.438], ["Ti", 0.5985, 0.1604, 0.6725], ["Ti", 0.3809, 0.7837, 0.6785], ["O", 0.4109, 0.0113, 0.5429], ["O", 0.1034, 0.5679, 0.4006], ["O", 0.2246, 0.6629, 0.7265], ["Be", 0.3801, 0.1872, 0.377], ["Ti", 0.2405, 0.9908, 0.697], ["Ti", 0.0759, 0.1507, 0.4028], ["Be", 0.4023, 0.1243, 0.5835], ["Ti", 0.9953, 0.7823, 0.498], ["O", 0.2644, 0.0655, 0.8932], ["Be", 0.7063, 0.231, 0.7957], ["O", 0.3812, 0.3135, 0.8145], ["Ti", 0.5223, 0.3699, 0.7586], ["O", 0.3472, 0.1928, 0.5231], ["Ti", 0.4931, 0.9903, 0.3956], ["Ti", 0.3992, 0.5084, 0.8584], ["O", 0.6006, 0.472, 0.6885], ["O", 0.8272, 0.4038, 0.5646], ["O", 0.8703, 0.3117, 0.4463], ["Be", 0.8009, 0.1592, 0.8819], ["O", 0.3083, 0.0563, 0.3295], ["O", 0.8502, 0.1651, 0.5459], ["O", 0.0606, 0.9577, 0.5277], ["Be", 0.3469, 0.394, 0.419], ["Ti", 0.9544, 0.0731, 0.5375], ["Ti", 0.7111, 0.8789, 0.4181], ["O", 0.8112, 0.9364, 0.4891], ["O", 0.2189, 0.3934, 0.8784], ["Ti", 0.9412, 0.2934, 0.7108], ["O", 0.0504, 0.3, 0.3669], ["O", 0.4062, 0.9675, 0.6804], ["O", 0.8347, 0.7742, 0.8701], ["Be", 0.6598, 0.3313, 0.5512], ["Be", 0.719, 0.5925, 0.5785], ["Be", 0.5063, 0.3404, 0.6495], ["O", 0.5828, 0.7198, 0.474], ["O", 0.6134, 0.2567, 0.2517], ["O", 0.3205, 0.8374, 0.381], ["Be", 0.0685, 0.6562, 0.7026], ["O", 0.7328, 0.7328, 0.395], ["O", 0.931, 0.3032, 0.8883], ["O", 0.6312, 0.1193, 0.7446], ["Ti", 0.137, 0.6224, 0.5821], ["O", 0.2991, 0.7546, 0.6085], ["O", 0.5224, 0.3125, 0.3555], ["O", 0.493, 0.4509, 0.4496], ["O", 0.6727, 0.1125, 0.8437], ["O", 0.0988, 0.7793, 0.8956], ["O", 0.1312, 0.0907, 0.7], ["Ti", 0.918, 0.3411, 0.5206], ["O", 0.616, 0.2124, 0.5046], ["O", 0.2652, 0.0192, 0.7759], ["Be", 0.2834, 0.679, 0.7939], ["O", 0.8803, 0.5501, 0.8463], ["O", 0.7741, 0.5359, 0.3244], ["O", 0.4679, 0.2245, 0.7034], ["Ti", 0.2377, 0.1231, 0.8258], ["O", 0.3315, 0.3628, 0.7145], ["Be", 0.4437, 0.1312, 0.4904], ["Be", 0.1381, 0.4468, 0.3978], ["O", 0.5638, 0.5099, 0.8866], ["Ti", 0.5892, 0.0436, 0.5425], ["O", 0.0623, 0.977, 0.3937], ["O", 0.8684, 0.1084, 0.7046], ["O", 0.2741, 0.2456, 0.3929], ["O", 0.1437, 0.5982, 0.8361], ["Ti", 0.1675, 0.8948, 0.3748], ["O", 0.4066, 0.0899, 0.426], ["Ti", 0.7291, 0.5878, 0.85], ["O", 0.1139, 0.1735, 0.582], ["Be", 0.2254, 0.7162, 0.4315], ["O", 0.4026, 0.3765, 0.6134], ["O", 0.9109, 0.5834, 0.7357], ["O", 0.044, 0.7435, 0.336], ["O", 0.6621, 0.352, 0.7936], ["O", 0.5443, 0.847, 0.5517], ["O", 0.5758, 0.8671, 0.3607], ["O", 0.3557, 0.5705, 0.7893], ["O", 0.8143, 0.9378, 0.6004], ["O", 0.7329, 0.9144, 0.7942], ["O", 0.044, 0.7016, 0.5492], ["O", 0.3122, 0.6968, 0.4811], ["Be", 0.4723, 0.7838, 0.4906], ["O", 0.636, 0.0679, 0.6166], ["Ti", 0.2043, 0.2343, 0.6553], ["Ti", 0.267, 0.4801, 0.7203], ["O", 0.7943, 0.7053, 0.5219], ["O", 0.4422, 0.6712, 0.8957], ["Ti", 0.5912, 0.9601, 0.7886], ["O", 0.031, 0.5505, 0.6454], ["O", 0.2585, 0.4598, 0.4348], ["O", 0.415, 0.835, 0.7995], ["O", 0.3653, 0.5115, 0.5412], ["O", 0.0439, 0.0636, 0.825], ["Ti", 0.8527, 0.231, 0.3798], ["O", 0.8701, 0.3907, 0.3406], ["Be", 0.2698, 0.5364, 0.4943], ["Ti", 0.7625, 0.9273, 0.6787], ["O", 0.8747, 0.337, 0.7811], ["O", 0.8104, 0.5815, 0.6281], ["Ti", 0.9427, 0.5771, 0.3749], ["Be", 0.1888, 0.0843, 0.5615], ["Be", 0.8615, 0.463, 0.6302], ["O", 0.5529, 0.2539, 0.6067], ["O", 0.6534, 0.1504, 0.3597], ["Ti", 0.6764, 0.605, 0.4552], ["Ti", 0.0722, 0.4017, 0.8413], ["O", 0.8164, 0.8059, 0.7009], ["O", 0.0537, 0.1805, 0.4742], ["Be", 0.438, 0.5484, 0.61], ["Be", 0.8465, 0.466, 0.7867], ["O", 0.8504, 0.0546, 0.3882], ["Ti", 0.6677, 0.3253, 0.3225], ["O", 0.797, 0.3194, 0.6712], ["Be", 0.0417, 0.6483, 0.8601], ["H", 0.3087, 0.078, 0.2899], ["H", 0.7358, 0.5978, 0.3293], ["H", 0.5088, 0.7807, 0.3426], ["H", 0.6818, 0.2493, 0.2279], ["H", 0.8898, 0.0635, 0.9346], ["H", 0.3768, 0.7058, 0.8972], ["H", 0.023, 0.7946, 0.9068], ["H", 0.2242, 0.962, 0.896]]}, "definitions": "The barrier for holes is the channel's valence edge less the insulator's, and that for electrons is the insulator's conduction edge less the channel's. By our own rule, the glass's valence edge passes over one filled level for every 20 anions, which in oxides usually puts it 0.2 to 0.7 eV under the highest, and with nitrogen can put it further. Its conduction edge passes over up to as many empty levels that are spread over fewer than ten atoms.", "run_times": ["r²SCAN and HSE06 on the channel in our DFT code, 2 runs (3 to 12 atoms): 22 to 28 s each on 16 vCPUs (AMD EPYC, Intel Xeon).", "melt, quench and vibrations of the glass with PET-MAD, 6 runs (117 atoms): 2,431 to 4,009 s each on 4 vCPUs (AMD EPYC).", "r²SCAN relaxation of the glass in our DFT code, 6 runs (117 atoms): 171 to 417 s each on 16 vCPUs (AMD EPYC).", "levels of the glass in our DFT code, once with HSE06 and twice with dielectric-dependent PBE0, 6 runs (117 atoms): 434 to 1,098 s each on 16 vCPUs (AMD EPYC, Intel Xeon).", "melt and quench of the film with PET-MAD, 16 runs (142 atoms): 2,211 to 3,028 s each on 4 vCPUs (AMD EPYC).", "relaxation of the sheet on the film with PET-MAD and D3, 16 runs (178 atoms): 366 to 1,260 s each on 4 vCPUs (AMD EPYC, Intel Xeon).", "r²SCAN+rVV10 relaxation of the stack in our DFT code, 16 runs (178 atoms): 61 to 103 s each on 16 vCPUs (AMD EPYC, Intel Xeon)."]}